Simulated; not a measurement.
{"formula": "Cu", "space_group": "Fm-3m", "property": "dilute substitutional solute", "of": {"solute": "Si"}, "method": {"name": "r²SCAN supercell, relaxed in a fixed cell and corrected for its strain", "program": "dft", "known_error": "In pure non-magnetic metals, plain r²SCAN missed 22 measured heats of solution by 0.13 eV on average and up to 0.5, 32 changes of volume by 0.6 Å³ and up to 3.8, with transition metals' the worst, and 18 bindings with a vacancy by 0.07 eV and up to 0.2, and all three heats at saturation were 0.3 to 0.7 eV too high."}, "notes": ["One atom of Si took the place of one of Cu in a supercell of 64 atoms that repeats every 10.1 Å, and the atoms were relaxed in the fixed cell.", "No site between the atoms was calculated. Each relaxation kept its starting symmetry, so a lower form with less would have been missed. Zero-point motion and the entropy of vibrations are left out."], "caution": "The crystal's structure or ground state is in some doubt; see the notes after the results.", "structure": {"cell": {"a": 3.577}, "sites": [["Cu", "4a", 0, 0, 0]], "relaxed_in": "r²SCAN", "starting_structure": "a measured one from the Crystallography Open Database"}, "values": {"replaces": "Cu", "heat_of_solution_from_its_element_eV": -0.22, "heat_of_solution_at_saturation_eV": 0.18, "change_of_volume_Å3_per_solute_atom": 0.4, "strongest_binding_with_a_neighbouring_vacancy_eV": 0.13}, "ground_state": {"method": "r²SCAN", "program": "dft", "energy_above_hull_meV_per_atom": 0, "magnetic_order": "none"}, "notes_on_the_results": {"notes": ["Its heat of solution is −0.22 eV, counted from Si (space group Fd-3m), so dissolving it gives off heat. At saturation the heat is 0.18 eV, with a chemical potential, counted from the element at 0 K, of −0.40 eV for Si, in equilibrium with solid Cu₄Si from our own calculations. That heat depends on how stable solid Cu₄Si really is, for which only a predicted structure was used. The higher that is, the less dissolves.", "Relaxing moves the nearest atoms: 12 Cu by 0.01 Å inwards on average. By the cell's stress and the host's bulk modulus, each atom of Si would swell the crystal by 0.4 Å³, or 4% of a mean atom's volume. No moment was put on the solute.", "Its binding energy with a vacancy of Cu at 2.53 Å is 0.13 eV, so they attract. There the Si moves 0.01 Å towards the empty site. That is counted from the solute and the vacancy in cells of their own, with every cell corrected for its strain.", "The remaining notes are on the crystal's structure and ground state.", "Only estimates put some other structures of this formula higher, so one may still be lower. They rest partly on a stored DFT result in the DFT code's r²SCAN+rVV10, shifted by a fit to the scale of the DFT code's r²SCAN, and partly on structures that a learned potential relaxed, and DFT didn't."]}, "run_times": {"this_property": ["Choice of a supercell: 6 s on 16 vCPUs (AMD EPYC).", "r²SCAN single point, 3 runs (1 atom, 24×24×24 k-mesh): 4 to 5 s each on 4 vCPUs (AMD EPYC), summing to 14 s.", "r²SCAN single point, 6 runs: from 32 s (64 atoms, 3×3×3 k-mesh, spin-polarised) to 5.7 min (63 atoms, 6×6×6 k-mesh) on 16 vCPUs (AMD EPYC), summing to 10 min.", "r²SCAN relaxation in a fixed cell, 6 runs (3×3×3 k-mesh, 4 steps): from 21 s (64 atoms) to 83 s (63 atoms) on 16 vCPUs (AMD EPYC), summing to 4.2 min.", "Together these used 3.9 vCPU-hours.", "Its runs, timed or not, include those on the perfect crystal, but not any shared ones behind its elements' energies and its competing phases."]}}